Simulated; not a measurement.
{"formula": "SrPt2Au10", "space_group": "Fmmm", "property": "optical response and colour of a metal", "method": {"name": "r²SCAN", "program": "dft", "known_error": "In our tests on 21 metals, its reflectance near 633 nm missed the measured one by 4 percentage points in the median, but by 19 to 28 in copper, TiN and AuAl₂, and in an earlier test by 38 in VN."}, "notes": ["The spectrum is that of independent particles, without local fields or spin–orbit coupling. The free electrons' damping isn't calculated, but taken as 0.1 eV. The transitions between bands are smeared by 0.1 eV, and their lifetimes, which would smooth peaks and dips, are left out.", "A reflectance is a flat surface's at normal incidence, and the colour is that of its mirror reflection in daylight. They and ε are means over polarisations. The film is free-standing and has that mean ε, and the sunlight is AM1.5G. The sphere is far smaller than the wavelength, and a value for a range is a mean over photon energy.", "r²SCAN puts the filled d bands of Au too high, so any transitions from them begin too low, in a true metal by some tenths of an eV.", "The lowest plasmon is taken as the first energy at which ε₁ rises through zero with an ε₂ under 2, or under 5 if that zero is sharp."], "values": {"unscreened_plasma_energy_of_free_electrons_eV": 4.62, "least_unscreened_plasma_energy_over_polarisations_eV": 3.92, "polarisation_of_plasmon_and_onset": "along b", "lowest_plasmon_eV": null, "interband_onset_eV": null, "reflectance_percent": {"450 nm": 50, "550 nm": 56, "633 nm": 59, "650 nm": 60}, "permittivity_at_633_nm": {"ε1": -5.6, "ε2": 17}, "interband_ε2": {"0.5 eV": 55, "0.75 eV": 33, "1 eV": 33, "1.25 eV": 31, "1.5 eV": 25, "2 eV": 16, "3 eV": 11, "5 eV": 5.6}, "plasmonic_quality_−ε1/ε2_at_633_nm": 0.33, "colour_CIELAB": {"L*": 79, "a*": 0, "b*": 5, "C*": 5}, "sunlight_absorbed_by_an_opaque_piece_percent": 38, "daylight_through_a_10_nm_film_percent": 28, "width_of_hyperbolic_range_eV": 0.0, "absorption_of_a_small_sphere_in_water_um2_per_um3": {"400 to 700 nm": 20, "700 to 1350 nm": 5.1}, "mean_interband_ε2_from_800_to_2500_nm": 33}, "structure": {"cell": {"a": 5.704, "b": 13.058, "c": 13.253}, "sites": [["Sr", "4a", 0, 0, 0], ["Pt", "8d", 0.25, 0, 0.25], ["Au", "8e", 0.25, 0.25, 0], ["Au", "16m", 0, 0.1089, 0.3896], ["Au", "16m", 0, 0.1697, 0.174]], "relaxed_in": "r²SCAN", "starting_structure": "a calculated one from the Alexandria database"}, "ground_state": {"method": "r²SCAN", "program": "dft", "energy_above_hull_meV_per_atom": 22, "magnetic_order": "none"}, "notes_on_the_results": {"notes": ["The free electrons' plasma energy is 4.62 eV (3.9 along a, 5.1 along b and 4.8 along c). The plasmon is given for light polarised along b, where the crystal conducts best. That polarisation's ε₁ first rises through zero at 5.80 eV, but with an ε₂ of 4.5 that is too damped to count as a plasmon. With such a loss a zero counts only if its width is under a fifth of its energy, and this one's width is more than that energy. That polarisation has no plasmon up to 24 eV.", "For light polarised along b, the ε₂ of the transitions between bands is already over 1 at 0.3 eV, the lowest energy that is looked at, so no onset is given.", "At 633 nm, depending on the polarisation, it reflects 58% along a, 61% along b and 58% along c, a contrast of 4 points by the unrounded values.", "The absorption of a small sphere of it in water has no strong, clear peak between 0.5 and 5 eV, but rises to 80 μm² per μm³ by 5 eV. The sphere's plasmon needs ε₁ near −3.5 and a small ε₂.", "From 6.29 eV to 6.83 eV, ε₁ is negative for one polarisation and positive for another, and that is the widest of several such stretches. But to count as hyperbolic it has to be larger in size than ε₂ in both, and no such range is 0.05 eV wide. Within that stretch it comes nearest at 6.73 eV, where ε is −0.19 + 3.0i along a, 0.11 + 3.8i along b and 0.21 + 3.7i along c."]}, "run_times": {"this_property": ["r²SCAN single point with independent-particle optics (13 atoms, 256 k-points, 128-point k-mesh for the optics, 207 bands, k·p interpolation between the k-points): 2.1 min on 4 vCPUs (AMD EPYC)."]}}